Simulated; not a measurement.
{"formula": "C6H4N4O3Zn", "space_group": "P2_1/c", "property": "point defect", "of": {"defect": "O vacancy", "site": ["O", "4e", 0.2884, 0.5469, 0.699]}, "method": {"name": "r²SCAN+rVV10 supercell at one k-point, searched from several starting structures in PBEsol, corrected for its size, and set against HSE06's band edges", "program": "VASP 6.6.1, with our DFT code for the band edges and the permittivity, and pydefect 0.10.1 for the correction", "known_error": "Seven anion vacancies' levels were 0.6 eV from measured ones on average; formation energies were 0.5 eV off for Schottky and Frenkel pairs, nearly all in halides, and a like calculation of neutral oxygen vacancies was 0.8 eV off."}, "notes": ["The remaining notes are on the crystal's structure and ground state.", "r²SCAN makes azides too stable beside N₂. So an azide can seem stable though the real one would release energy by giving off N₂.", "The gap in r²SCAN+rVV10 is typically 20 to 30% too narrow, by our tests."], "caution": "Some of these results are doubtful; see the notes after them.", "structure": {"cell": {"a": 8.023, "b": 6.039, "c": 15.501, "beta": 99.05}, "sites": [["Zn", "4e", 0.0827, 0.0982, 0.2287], ["C", "4e", 0.1175, 0.6396, 0.9123], ["C", "4e", 0.1983, 0.7058, 0.5627], ["C", "4e", 0.2103, 0.6235, 0.0042], ["C", "4e", 0.3161, 0.0552, 0.5295], ["C", "4e", 0.397, 0.6174, 0.1684], ["C", "4e", 0.41, 0.0563, 0.6126], ["O", "4e", 0.0068, 0.7109, 0.3964], ["O", "4e", 0.1616, 0.5051, 0.8585], ["O", "4e", 0.2884, 0.5469, 0.699], ["N", "4e", 0.1285, 0.0899, 0.7757], ["N", "4e", 0.2472, 0.0575, 0.8327], ["N", "4e", 0.291, 0.7124, 0.6431], ["N", "4e", 0.3609, 0.022, 0.8852], ["H", "4e", 0.1207, 0.56, 0.5482], ["H", "4e", 0.3265, 0.1884, 0.484], ["H", "4e", 0.4689, 0.63, 0.2333], ["H", "4e", 0.4964, 0.1898, 0.634]], "relaxed_in": "r²SCAN+rVV10", "starting_structure": "a measured one from the Crystallography Open Database"}, "values": {"host_band_gap_eV": 4.22, "stable_charges": [0], "further_charges_may_be_stable": true, "transition_levels": [], "formation_energy_with_fermi_level_at_valence_band_top_eV": {"0": -1.69}, "formation_energy_with_fermi_level_in_mid_gap_eV": -1.69, "growth_for_these_energies": {"chemical_potentials_from_elements_at_0_K_eV": {"O": -2.39}, "in_equilibrium_with": ["the phases into which the crystal would decompose, in its place", "elemental C", "solid C₃H₆N₆", "solid ZnCO₃ from the Materials Project", "solid ZnO from the Materials Project"]}, "opposite_growth": {"chemical_potentials_from_elements_at_0_K_eV": {"O": -2.29}, "in_equilibrium_with": ["the phases into which the crystal would decompose, in its place", "elemental C", "solid C₃H₆N₆", "solid NH₄CH₂O₂N from the Materials Project"], "adds_to_formation_energy_eV": 0.1}}, "ground_state": {"method": "r²SCAN+rVV10", "program": "our DFT code", "energy_above_hull_meV_per_atom": 365, "magnetic_order": "none"}, "notes_on_the_results": {"notes": ["Its formation energy is below zero at every Fermi level, so either the crystal takes up this defect in bulk, or a competing phase that would limit it isn't listed.", "Charges from +4 to 0 were calculated, in a supercell of 144 atoms whose images lie 10.0 Å apart. There, at one mean-value k-point, away from Γ, VASP relaxed seven defect structures with PBEsol, and then, with r²SCAN+rVV10, the best at each charge that the defect held. A relaxation stops, often at its first step in the second functional, once it is predicted to gain under 4 meV more in the first or 8 meV in the second, and that gain is counted. One that runs out of steps may have up to 50 meV left. The size correction (after Kumagai and Oba) uses a static permittivity of 3.8 to 5.2 by axis. Of three sites it is on the one that is lowest at a charge of +2, by 0.72 and 1.53 eV in PBEsol. Its other charges were started only there, and on another site its levels may differ.", "Aligned by the mean electrostatic potential, HSE06's valence-band top lies 0.56 eV below r²SCAN+rVV10's, and its conduction-band bottom 0.41 eV above r²SCAN+rVV10's, whose gap is 3.26 eV with the supercell's settings. Unless it is said below, a deep level stays put while those edges move, so its depth changes by that edge's shift.", "The defect is neutral at every Fermi level, with no level in the gap.", "At a charge of 0, one H atom nearby moves 1.0 Å towards the site, and then has 1 C at 1.08 Å, while 3 other H atoms move 0.5 to 0.9 Å.", "By these energies the crystal can't form from H₂, N₂ and O₂ at 1000 K and 1 bar (−0.71 eV for H, −1.03 eV for N and −1.10 eV for O), so, of the growths that its competing phases allow, the one that needs the least of those gases is taken, whether or not it is the best. These energies put the crystal 365 meV per atom above its competing phases of other formulas, so it is taken as level with them, which narrows the chemical potentials' range or fixes them.", "No run was made at a negative charge, since the search stops where PBEsol shows no level of the defect's own for more electrons, so such a state isn't ruled out.", "No growth is in equilibrium with so unstable a crystal. Its own atoms' chemical potentials are on average 0.36 eV higher than those that are used, and one element's may be many times that, which would shift the formation energies, but not the levels.", "Only the nearest neighbours are listed, so longer bonds may be left out. HSE06 often makes so wide a gap too narrow, by a few tenths of an eV or, in the widest, by over 2 eV, so levels may lie further from one edge or both than is given, and one just inside the true gap may be missed. The edges' error also passes into the formation energies of charged states, and of those with a shallow or localised carrier."]}, "run_times": {"this_property": ["Our DFT code, r²SCAN single point, 2 runs (72 atoms): 9 s (12 k-points) and 19 s (48 k-points) on 16 vCPUs (AMD EPYC).", "Our DFT code, r²SCAN single point with band energies, 4 runs (72 atoms): from 14 s (32 k-points, bands at 4 k-points) to 33 s (12 k-points, bands at 61 k-points) on 16 vCPUs (AMD EPYC), summing to 99 s.", "Our DFT code, HSE06 single point with band energies (72 atoms, 9 k-points, bands at 5 k-points): 7.0 min on 16 vCPUs (AMD EPYC).", "Our DFT code, r²SCAN DFPT Γ-point phonons, permittivity and Born charges with their ground state (72 atoms, 12 k-points, further k-points of its own for the field's response): 4.0 min on 16 vCPUs (AMD EPYC).", "pydefect, finite-size charge corrections, 6 runs: 2 to 3 s each on 4 vCPUs (AMD EPYC), summing to 16 s.", "Its runs, timed or not, include those on the perfect crystal, and any on an element, but not those behind its hull of competing phases."]}}